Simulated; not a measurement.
{"material": "Cu₃Au(111) on LaOCl(001) (matlockite structure)", "family": "metal films on oxides and halides", "design": {"metal": "Cu3Au(111)", "substrate": "LaOCl(001)"}, "interface": "Cu₃Au(111) on LaOCl(001) (matlockite structure)", "metal_structure": "L1₂", "model": "A clean film on a clean face, at 0 K. It is strained to a common cell with at least six of its atoms to a layer, and never to a smaller one or a multiple of that, even where the two lattices match, so it usually meets the face at many different sites. The work of adhesion is the work to part them, or twice the metal's surface energy if that is less. The contact angle follows from it by the Young–Dupré equation.", "method": "r²SCAN+rVV10 with PAW at 450 eV, in the DFT code. The learned potential PET-MAD searched for the face's reconstruction and the film's placing, and DFT relaxed the lowest that it found, with the ceramic's lower half held and the film's outer layers rigid. There is no dipole correction. Each material's crystal and surface energy, and an insulator's band edges, were calculated once beforehand, and aren't among this design's timed runs.", "check_against_measurements": {"summary": "The work of adhesion was compared with published wetting, mostly read at second hand (Harding 1970, Ogino 1973, Li 1992, Gladkikh 2015, and others). Nearly all is of liquid drops, whose works were divided by 0.78, the median ratio of the liquids' measured tensions to the calculated surface energies. On 46 pairs, changes were 0.73 J/m² off, against 0.84 for predicting none, but changes of substrate alone were no better than predicting none, and Fe, Co and Ni on silica came out about 1 J/m² too low. So the least change is supported only for a change of metal. A single contact angle, fitted to all pairs, does better, at 0.60. Pairs that reacted in the laboratory were left out, though some are allowed here, such as Ti on MgO. The angle was not scored, and the height and the barrier are unchecked. Three pairs that were found later, on Y₂O₃ and BaTiO₃, were missed by 0.4 to 0.6 J/m², and leave those figures nearly as they are. Only 16 of the listed crystals were compared, so the rest are unchecked, as are films of Sb, Bi and compounds.", "properties": {"work of adhesion": {"bar": "missed, with an error in a change of 0.73 J/m² where at most 0.45 was allowed, and 73% of signs right where 80% were needed", "least_change_taken_as_resolved": "0.8 J/m²"}}, "failed": {"a work of adhesion's change between two substrates": "an error in a change of 0.68 J/m², against a bar of 0.45 and 0.60 for predicting no change"}}, "known_limit": "The work to part is the strained film's, while the metal's surface energy is the unstrained one. The contact angle, the cap on the work of adhesion and any interface energy therefore mix the two, and may be biased where the strain changes the film's area by over 5%, as it does in this cell. The size of that bias wasn't calculated.", "warnings": ["To fit the cell, the film is strained by over 7% in one direction, far more than a thick film would hold. The work to part is that strained film's, while the metal's surface energy, which sets the contact angle and caps the work of adhesion, is the unstrained one.", "The film is perfectly ordered, and none of its elements is let gather at a face. Its contact angle is only formal."], "work_of_adhesion_J_per_m2": 0.43, "work_to_part_J_per_m2": 0.43, "work_to_part_before_sides_relax_J_per_m2": 0.45, "work_to_part_by_PET_MAD_J_per_m2": 0.15, "given_back_as_sides_relax_J_per_m2": {"film": 0.01, "ceramic": 0.01}, "contact_angle_degrees": 137, "metal_surface_energy_J_per_m2": 1.63, "ceramic_surface_energy_mean_of_both_faces_J_per_m2": 0.38, "first_layer_above_highest_ceramic_atom_angstrom": 2.79, "first_layer_to_nearest_ceramic_atom": {"Au–Cl": {"least_angstrom": 3.49, "mean_angstrom": 3.63, "film_atoms": 3, "film_atoms_near_the_least": 2, "near_means_within_angstrom": 0.35}, "Au–La": {"least_angstrom": 4.04, "mean_angstrom": 4.21, "film_atoms": 3, "film_atoms_near_the_least": 3, "near_means_within_angstrom": 0.35}, "Au–O": {"least_angstrom": 5.33, "mean_angstrom": 5.43, "film_atoms": 3, "film_atoms_near_the_least": 3, "near_means_within_angstrom": 0.35}, "Cu–Cl": {"least_angstrom": 2.83, "mean_angstrom": 3.28, "film_atoms": 9, "film_atoms_near_the_least": 4, "near_means_within_angstrom": 0.35}, "Cu–La": {"least_angstrom": 4.23, "mean_angstrom": 4.58, "film_atoms": 9, "film_atoms_near_the_least": 3, "near_means_within_angstrom": 0.35}, "Cu–O": {"least_angstrom": 5.38, "mean_angstrom": 5.49, "film_atoms": 9, "film_atoms_near_the_least": 8, "near_means_within_angstrom": 0.35}}, "in_the_top_angstrom_of_a_cell_of_the_bare_face": "1 Cl", "area_angstrom2": 67.3, "film_principal_strains": [0.0407, -0.0988], "angle_as_laid_between_film_shortest_in_plane_bond_and_face_shortest_repeat_degrees": 0.0, "k_mesh": [4, 3, 1], "electron_barrier_with_HSE06_edges_eV": 2.1, "ceramic_HSE06_gap_on_its_mesh_eV": 5.64, "barrier_range_over_the_middle_atoms_eV": 0.07, "barrier_definition": "The bulk's HSE06 conduction edge, lined up on the electrostatic potential at the slab's middle atoms, less the slab's r²SCAN+rVV10 Fermi level. The range is the span of those atoms' line-ups. That span is between single sites of a thin, relaxed slab, and isn't the mean's error. In 173 test designs the innermost atoms alone moved the mean by at most about 0.25 eV.", "bulk_HSE06_and_r2SCAN_edges_seconds_on_16_CPUs": 13, "crystals": ["LaOCl is indexed in P4/nmm, with a = 4.102 Å, c = 6.897 Å, as DFT relaxed it. It started from the Crystallography Open Database's entry 2101549, which PET-MAD relaxed first.", "Cu₃Au is indexed in Pm-3m, with a = 3.716 Å, as DFT relaxed it. It started from the Crystallography Open Database's entry 9013496, which PET-MAD relaxed first."], "structure_relaxed_by_PET_MAD": {"cell_angstrom": [[-8.203, 0.0, 0.0], [-4.102, -8.203, 0.0], [0.0, 0.0, 32.442]], "elements": ["Cl", "Cl", "Cl", "Cl", "La", "La", "La", "La", "O", "O", "O", "O", "O", "O", "O", "O", "La", "La", "La", "La", "Cl", "Cl", "Cl", "Cl", "Cl", "Cl", "Cl", "Cl", "La", "La", "La", "La", "O", "O", "O", "O", "O", "O", "O", "O", "La", "La", "La", "La", "Cl", "Cl", "Cl", "Cl", "Cu", "Cu", "Cu", "Cu", "Cu", "Cu", "Cu", "Cu", "Cu", "Au", "Au", "Au", "Cu", "Cu", "Cu", "Cu", "Cu", "Cu", "Cu", "Cu", "Cu", "Au", "Au", "Au", "Cu", "Cu", "Cu", "Cu", "Cu", "Cu", "Cu", "Cu", "Cu", "Au", "Au", "Au", "Cu", "Cu", "Cu", "Cu", "Cu", "Cu", "Cu", "Cu", "Cu", "Au", "Au", "Au"], "positions_angstrom": [[-6.153, -4.103, 5.5], [-2.052, -4.103, 5.5], [-2.052, -0.001, 5.5], [-6.153, -0.001, 5.5], [-8.204, -2.052, 6.896], [-4.103, -2.052, 6.896], [-8.204, -6.153, 6.896], [-4.103, -6.153, 6.896], [-8.205, -4.103, 8.108], [-4.103, -4.103, 8.108], [-4.103, -0.001, 8.108], [-0.002, -0.001, 8.108], [-6.154, -2.052, 8.108], [-2.052, -2.052, 8.108], [-6.154, -6.153, 8.108], [-10.256, -6.153, 8.108], [-6.154, -4.103, 9.319], [-2.052, -4.103, 9.319], [-2.052, -0.001, 9.319], [-6.154, -0.001, 9.319], [-8.203, -2.051, 10.651], [-4.102, -2.051, 10.651], [-8.203, -6.152, 10.651], [-4.102, -6.152, 10.651], [-6.135, -4.101, 12.508], [-2.034, -4.103, 12.508], [-2.036, -0.001, 12.5], [-6.133, -0.0, 12.503], [-8.178, -2.057, 13.845], [-4.07, -2.058, 13.846], [-8.171, -6.149, 13.846], [-4.076, -6.15, 13.845], [-8.17, -4.102, 15.092], [-4.068, -4.103, 15.092], [-4.068, -0.002, 15.051], [0.033, -0.002, 15.041], [-6.118, -2.062, 15.068], [-2.018, -2.064, 15.068], [-6.12, -6.144, 15.067], [-10.219, -6.146, 15.067], [-6.121, -4.1, 16.288], [-2.019, -4.106, 16.288], [-2.017, -0.001, 16.28], [-6.121, -0.001, 16.253], [-8.171, -1.971, 17.626], [-4.036, -2.002, 17.644], [-8.137, -6.205, 17.643], [-4.071, -6.232, 17.622], [-12.316, -4.167, 20.468], [-16.413, -6.871, 20.308], [-8.204, -1.424, 20.314], [-14.353, -5.467, 20.511], [-14.34, -0.006, 20.486], [-10.252, -2.748, 20.509], [-12.306, -6.792, 20.32], [-12.312, -1.344, 20.306], [-16.417, -4.05, 20.468], [-14.334, -2.771, 20.348], [-10.233, -5.446, 20.35], [-10.234, -0.006, 20.269], [-13.915, -1.385, 22.6], [-9.811, -4.126, 22.632], [-13.913, -6.87, 22.595], [-15.973, -2.722, 22.584], [-11.871, -5.489, 22.586], [-11.884, -0.004, 22.503], [-13.912, -4.084, 22.633], [-18.016, -6.827, 22.602], [-9.811, -1.342, 22.594], [-7.756, -0.004, 22.563], [-11.851, -2.716, 22.606], [-15.953, -5.494, 22.607], [-15.43, -4.104, 24.797], [-11.329, -6.838, 24.797], [-11.329, -1.37, 24.797], [-13.379, -2.737, 24.797], [-17.481, -5.471, 24.797], [-9.278, -0.002, 24.797], [-15.43, -1.37, 24.797], [-11.329, -4.104, 24.797], [-15.43, -6.838, 24.797], [-13.379, -5.471, 24.797], [-13.379, -0.002, 24.797], [-9.278, -2.737, 24.797], [-12.696, -4.104, 26.942], [-16.797, -6.838, 26.942], [-8.594, -1.37, 26.942], [-14.747, -5.471, 26.942], [-14.747, -0.002, 26.942], [-10.645, -2.737, 26.942], [-12.696, -6.838, 26.942], [-12.696, -1.37, 26.942], [-16.797, -4.104, 26.942], [-14.747, -2.737, 26.942], [-10.645, -5.471, 26.942], [-10.645, -0.002, 26.942]]}, "structure_relaxed_by_DFT": {"cell_angstrom": [[-8.203, 0.0, 0.0], [-4.102, -8.203, 0.0], [0.0, 0.0, 32.442]], "elements": ["Cl", "Cl", "Cl", "Cl", "La", "La", "La", "La", "O", "O", "O", "O", "O", "O", "O", "O", "La", "La", "La", "La", "Cl", "Cl", "Cl", "Cl", "Cl", "Cl", "Cl", "Cl", "La", "La", "La", "La", "O", "O", "O", "O", "O", "O", "O", "O", "La", "La", "La", "La", "Cl", "Cl", "Cl", "Cl", "Cu", "Cu", "Cu", "Cu", "Cu", "Cu", "Cu", "Cu", "Cu", "Au", "Au", "Au", "Cu", "Cu", "Cu", "Cu", "Cu", "Cu", "Cu", "Cu", "Cu", "Au", "Au", "Au", "Cu", "Cu", "Cu", "Cu", "Cu", "Cu", "Cu", "Cu", "Cu", "Au", "Au", "Au", "Cu", "Cu", "Cu", "Cu", "Cu", "Cu", "Cu", "Cu", "Cu", "Au", "Au", "Au"], "positions_angstrom": [[-6.153, -4.103, 5.5], [-2.052, -4.103, 5.5], [-2.052, -0.001, 5.5], [-6.153, -0.001, 5.5], [-8.204, -2.052, 6.896], [-4.103, -2.052, 6.896], [-8.204, -6.153, 6.896], [-4.103, -6.153, 6.896], [-8.205, -4.103, 8.108], [-4.103, -4.103, 8.108], [-4.103, -0.001, 8.108], [-0.002, -0.001, 8.108], [-6.154, -2.052, 8.108], [-2.052, -2.052, 8.108], [-6.154, -6.153, 8.108], [-10.256, -6.153, 8.108], [-6.154, -4.103, 9.319], [-2.052, -4.103, 9.319], [-2.052, -0.001, 9.319], [-6.154, -0.001, 9.319], [-8.203, -2.051, 10.651], [-4.102, -2.051, 10.651], [-8.203, -6.152, 10.651], [-4.102, -6.152, 10.651], [-6.138, -4.1, 12.482], [-2.037, -4.103, 12.482], [-2.038, -0.0, 12.479], [-6.136, -0.0, 12.481], [-8.18, -2.05, 13.81], [-4.075, -2.05, 13.81], [-8.177, -6.152, 13.81], [-4.079, -6.152, 13.81], [-8.178, -4.101, 15.036], [-4.077, -4.102, 15.036], [-4.078, 0.0, 15.024], [0.026, 0.0, 15.012], [-6.124, -2.052, 15.03], [-2.026, -2.055, 15.022], [-6.128, -6.148, 15.022], [-10.226, -6.15, 15.03], [-6.125, -4.102, 16.241], [-2.023, -4.102, 16.241], [-2.024, -0.0, 16.245], [-6.127, 0.0, 16.232], [-8.192, -2.007, 17.555], [-4.041, -2.042, 17.581], [-8.143, -6.161, 17.581], [-4.089, -6.196, 17.555], [-12.377, -4.158, 20.419], [-16.474, -6.881, 20.317], [-8.264, -1.413, 20.333], [-14.413, -5.463, 20.451], [-14.401, -0.0, 20.463], [-10.311, -2.74, 20.451], [-12.367, -6.791, 20.331], [-12.373, -1.324, 20.314], [-16.48, -4.046, 20.42], [-14.393, -2.753, 20.317], [-10.292, -5.452, 20.316], [-10.291, -0.001, 20.283], [-13.931, -1.382, 22.562], [-9.829, -4.116, 22.572], [-13.93, -6.854, 22.556], [-15.987, -2.724, 22.548], [-11.885, -5.479, 22.548], [-11.893, -0.0, 22.503], [-13.931, -4.088, 22.574], [-18.033, -6.821, 22.564], [-9.829, -1.349, 22.558], [-7.775, -0.001, 22.549], [-11.874, -2.723, 22.566], [-15.975, -5.482, 22.567], [-15.42, -4.11, 24.744], [-11.319, -6.844, 24.744], [-11.319, -1.376, 24.744], [-13.369, -2.743, 24.744], [-17.471, -5.477, 24.744], [-9.268, -0.009, 24.744], [-15.42, -1.376, 24.744], [-11.319, -4.11, 24.744], [-15.42, -6.844, 24.744], [-13.369, -5.477, 24.744], [-13.369, -0.008, 24.744], [-9.268, -2.743, 24.744], [-12.686, -4.11, 26.889], [-16.787, -6.844, 26.889], [-8.584, -1.376, 26.889], [-14.737, -5.477, 26.889], [-14.737, -0.009, 26.889], [-10.635, -2.743, 26.889], [-12.686, -6.844, 26.889], [-12.686, -1.376, 26.889], [-16.787, -4.11, 26.889], [-14.737, -2.743, 26.889], [-10.635, -5.477, 26.889], [-10.635, -0.009, 26.889]]}, "run_times": ["search of a film's placings with PET-MAD (96 atoms): 70 s on 16 vCPUs (AMD EPYC).", "r²SCAN+rVV10 relaxation of a slab, 5 runs (48 to 96 atoms): 58 to 429 s each on 16 vCPUs (AMD EPYC, Intel Xeon).", "r²SCAN+rVV10 levels of a slab (96 atoms): 93 s on 16 vCPUs (AMD EPYC)."]}